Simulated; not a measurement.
{"material": "amorphous SiO₂/largely crystalline HfO₂ with an oxide layer of B, at 10.9×10¹⁴ cations/cm²", "family": "thinner and thicker dipole layers between amorphous silica and largely crystalline hafnia", "design": {"dopant": "B", "codopant": null, "share": 50, "cations": 12}, "added_cations_1e14_per_cm2": {"B": 10.88}, "method": "Learned potentials made this structure. NEP89 quenched the two films, and PET-MAD relaxed them, and then, with every mass set to 25 u, melted the middle of the stack at 5000 K, held it at 3200 K for 4.5 ps, cooled it to 1400 K in 9 ps and then to 100 K, and relaxed it. r²SCAN at 500 eV (PAW, Γ point, dipole correction) then relaxed it for up to 12 steps, towards 0.12 eV/Å. Atoms tagged 0 stayed where the potentials put them, and those tagged 2 moved as one body. The undoped stacks' and crystalline oxides' values were calculated beforehand in the DFT code, with the same PAW files. A threshold shift is the vacuum step of a blank, which is the same stack with a layer of HfO₂, less this stack's. The blank's layer has as many cations as this one. What HSE06 adds to the blank is taken from a blank with eight. No cell was tested for whether bonds still join the silica to the hafnia.", "check_against_measurements": "At this dose the method failed its check. With La, Al and Y, mean shifts from the blank were 0.37 V off, where predicting no shift gives 0.29, though the three came out in the measured order. From the stack with no layer, which wasn't the check's zero, they were 0.20 V off. The measured values were interpolated or scaled from other doses, and the other elements and quantities are unchecked at this one. No measured shift was compared for B.", "limits": "There is no silicon channel, gate metal or fixed charge, and the layer was put at the interface by hand. The potentials have no explicit long-range electrostatics. PET-MAD's energies favour large dipoles more than r²SCAN's do, so it probably exaggerates differences between layers. The slab's free faces can set its gap. The melt's height is fixed by an assumed volume for each oxide, which the added thickness mostly repeats.", "note": "This is one small glass. Its step scatters from glass to glass by 0.6 to 1.2 V, depending on the layer, so only the mean of many is a prediction. A state's shares are as the DFT code divides it among the atoms, and another division would give other shares.", "zero_of_the_shifts": "The blank only adds HfO₂ to HfO₂, which should shift nothing, yet its vacuum step lies 0.41 ± 0.05 V from that of the stack with no layer, for an unknown cause. So the zero of these shifts is unsure by about that much, and those from the blank were mostly more negative than the measured ones. This layer's mean shift is negative from the blank and positive from the stack with no layer, so the calculation doesn't show which way it moves a threshold.", "threshold_shift_of_all_cells_V": {"mean": -0.184, "standard_error": 0.105, "cells": 127, "mean_from_the_stack_with_no_layer": 0.22}, "r2SCAN": {"vacuum_step_hafnia_less_silica_eV": 2.182, "slab_gap_eV": 1.142, "highest_filled_state_shares": {"O": 0.95, "Si": 0.0, "Hf": 0.05, "B": 0.0}, "lowest_empty_state_shares": {"O": 0.53, "Si": 0.47, "Hf": 0.0, "B": 0.0}, "threshold_shift_V": -3.96, "largest_force_left_eV_per_angstrom": 0.077, "dopants": {"B": {"effective_coordination_number": 2.97, "oxygen_bond_angstrom": 1.368, "share_of_its_oxygens_on_Si": 0.11, "share_of_its_oxygens_on_Hf": 0.56}}, "Si_O_Si_bridges": 46, "oxygens_on_one_Si": 3, "O_O_bonds": 0}, "structure_from_the_learned_potentials": {"cell_angstrom": [10.5, 10.5, 30.0], "elements": "O O O Si O O Si Si O O O O O O Si O O Si Si O O O Si O O Si Si Si Si O O O Si Si O O O O O O O O O Si O Si O O O O O O Si Si Si O Si O Si O Si O O Si O Si Si O O O O O O O Hf O O O Hf O O O Hf O O O O Hf Hf Hf O Hf Hf Hf O Hf Hf O Hf O Hf Hf O O O Hf Hf O O O O O Hf O O O Hf O O O Hf Hf O Hf O Hf Hf O O O O O O O O O Hf O O O O O O O O O O O B O O O B O B B B O B O B B O O O B B O O B O O O B", "tags": "001010111011001110000110000011110101011110001100110011000111111100001100212122211211121222112121112111212212211112122212222121111112221122221212111111111111111111111111111111", "positions_angstrom": [[1.993, 1.491, 9.02], [4.124, 2.274, 7.624], [1.775, 8.994, 12.431], [9.264, 4.665, 6.099], [6.65, 8.414, 12.668], [5.684, 2.677, 5.592], [4.605, 10.079, 9.65], [3.771, 3.869, 11.389], [8.174, 0.354, 10.714], [8.797, 4.752, 7.654], [9.989, 5.062, 14.785], [1.024, 5.727, 9.8], [2.145, 7.383, 8.084], [10.11, 0.345, 8.776], [6.496, 5.182, 10.817], [9.653, 8.624, 12.42], [3.515, 3.552, 9.83], [0.971, 0.713, 8.013], [4.201, 2.12, 6.018], [4.209, 0.537, 5.656], [8.827, 8.846, 6.109], [3.922, 2.516, 12.254], [8.618, 0.209, 9.237], [0.707, 1.694, 6.73], [6.186, 9.282, 6.088], [2.077, 8.446, 6.851], [9.853, 7.606, 6.419], [4.667, 9.713, 6.476], [4.777, 1.203, 11.916], [4.182, 7.837, 11.918], [7.868, 4.8, 11.6], [6.646, 4.62, 9.293], [0.854, 7.152, 9.048], [8.982, 3.648, 11.37], [7.365, 2.613, 7.723], [5.186, 4.625, 11.542], [4.688, 10.034, 8.065], [3.197, 9.528, 10.245], [0.735, 6.563, 12.269], [0.571, 8.242, 10.225], [4.047, 10.41, 12.558], [10.065, 7.369, 8.045], [2.804, 2.816, 5.445], [7.881, 3.848, 8.64], [4.838, 1.063, 10.272], [7.886, 1.002, 12.278], [1.689, 9.894, 7.456], [1.978, 3.761, 7.722], [10.486, 4.119, 11.589], [6.362, 6.76, 10.676], [3.549, 8.567, 6.176], [7.71, 10.076, 8.112], [3.254, 9.178, 11.86], [1.085, 5.273, 11.381], [2.926, 2.761, 8.59], [8.186, 3.61, 5.426], [1.425, 3.113, 6.336], [5.795, 9.177, 10.29], [9.093, 9.154, 13.849], [8.438, 0.09, 13.452], [5.723, 8.017, 11.425], [8.701, 2.374, 12.294], [6.315, 1.27, 12.411], [0.554, 8.105, 11.859], [9.304, 6.249, 5.682], [7.235, 2.443, 6.1], [7.643, 9.903, 6.502], [7.726, 0.898, 5.81], [8.788, 3.142, 9.8], [2.525, 4.754, 11.872], [0.268, 4.088, 5.766], [0.856, 7.983, 5.867], [8.332, 4.896, 24.521], [9.796, 10.281, 18.964], [1.788, 3.143, 24.145], [0.896, 6.003, 19.21], [8.33, 1.397, 24.517], [0.316, 10.144, 22.76], [9.703, 8.394, 23.047], [1.825, 1.329, 20.061], [4.29, 8.652, 20.855], [0.314, 3.146, 22.758], [5.169, 8.311, 19.056], [2.198, 7.599, 17.665], [9.705, 5.025, 20.704], [3.039, 10.151, 22.562], [3.838, 9.934, 18.641], [1.788, 10.144, 24.148], [1.789, 6.643, 24.141], [7.039, 6.644, 24.149], [4.118, 5.169, 16.154], [2.974, 3.127, 20.373], [4.455, 8.396, 23.044], [2.911, 10.116, 20.481], [3.083, 8.396, 24.514], [8.326, 10.194, 20.364], [8.204, 6.567, 20.42], [6.351, 7.108, 20.122], [7.035, 3.143, 24.146], [9.121, 8.377, 20.936], [7.855, 3.041, 20.491], [2.763, 5.59, 17.577], [0.64, 1.395, 24.574], [9.059, 7.341, 18.596], [3.083, 4.893, 24.512], [9.702, 1.394, 23.046], [0.106, 1.646, 19.122], [5.891, 8.398, 24.574], [5.564, 3.143, 22.756], [3.635, 2.904, 15.608], [6.651, 9.727, 19.224], [3.482, 4.066, 18.706], [5.697, 1.171, 18.919], [3.041, 6.646, 22.558], [4.444, 6.488, 18.541], [5.567, 6.646, 22.759], [4.45, 1.393, 23.046], [0.642, 4.897, 24.571], [7.578, 5.586, 18.409], [8.29, 10.144, 22.563], [7.038, 10.144, 24.146], [9.7, 4.895, 23.046], [8.333, 8.394, 24.519], [5.539, 5.088, 19.512], [0.642, 8.392, 24.572], [0.496, 8.16, 18.613], [3.03, 9.338, 16.748], [7.294, 1.353, 17.656], [0.602, 3.079, 15.165], [9.471, 1.499, 20.914], [7.087, 4.853, 20.912], [8.289, 6.644, 22.563], [0.317, 6.644, 22.752], [5.89, 4.894, 24.571], [6.982, 1.269, 20.647], [0.998, 3.71, 19.943], [4.454, 4.894, 23.042], [5.889, 1.394, 24.572], [3.036, 3.14, 22.559], [3.081, 1.396, 24.522], [4.267, 4.673, 20.984], [8.286, 3.148, 22.562], [1.411, 8.918, 20.102], [5.569, 10.145, 22.753], [7.966, 8.231, 14.55], [8.058, 3.34, 16.512], [7.619, 5.08, 15.037], [0.786, 2.055, 17.33], [0.507, 4.41, 15.496], [4.504, 1.729, 17.471], [6.162, 3.177, 19.229], [5.855, 3.589, 15.604], [0.398, 4.961, 19.93], [0.908, 9.569, 16.934], [8.881, 5.474, 15.445], [8.484, 6.357, 17.774], [6.739, 8.035, 13.999], [0.202, 0.824, 15.397], [4.774, 8.037, 15.547], [9.026, 6.285, 16.538], [7.128, 4.003, 15.73], [0.588, 2.009, 15.996], [5.033, 8.5, 16.838], [1.258, 5.014, 16.416], [10.266, 9.113, 14.937], [4.532, 3.94, 15.795], [0.282, 10.044, 15.801], [5.715, 7.528, 14.693], [4.239, 1.437, 20.693], [8.004, 2.479, 17.578], [3.137, 0.611, 15.912], [8.87, 2.815, 18.672], [3.5, 8.269, 15.131], [3.767, 1.746, 16.334]]}, "structure_after_r2SCAN": {"cell_angstrom": [10.5, 10.5, 30.0], "elements": "O O O Si O O Si Si O O O O O O Si O O Si Si O O O Si O O Si Si Si Si O O O Si Si O O O O O O O O O Si O Si O O O O O O Si Si Si O Si O Si O Si O O Si O Si Si O O O O O O O Hf O O O Hf O O O Hf O O O O Hf Hf Hf O Hf Hf Hf O Hf Hf O Hf O Hf Hf O O O Hf Hf O O O O O Hf O O O Hf O O O Hf Hf O Hf O Hf Hf O O O O O O O O O Hf O O O O O O O O O O O B O O O B O B B B O B O B B O O O B B O O B O O O B", "tags": "001010111011001110000110000011110101011110001100110011000111111100001100212122211211121222112121112111212212211112122212222121111112221122221212111111111111111111111111111111", "positions_angstrom": [[1.993, 1.491, 9.02], [4.124, 2.274, 7.624], [1.86, 8.982, 12.428], [9.264, 4.665, 6.099], [6.798, 8.442, 12.591], [5.684, 2.677, 5.592], [4.649, 10.064, 9.66], [3.767, 3.883, 11.387], [8.174, 0.351, 10.724], [8.797, 4.752, 7.654], [10.17, 5.355, 14.537], [1.02, 5.728, 9.778], [2.145, 7.383, 8.084], [10.11, 0.345, 8.776], [6.513, 5.17, 10.822], [9.748, 8.766, 12.407], [3.516, 3.561, 9.818], [0.971, 0.713, 8.013], [4.201, 2.12, 6.018], [4.209, 0.537, 5.656], [8.827, 8.846, 6.109], [3.89, 2.511, 12.21], [8.628, 0.159, 9.263], [0.707, 1.694, 6.73], [6.186, 9.282, 6.088], [2.077, 8.446, 6.851], [9.853, 7.606, 6.419], [4.667, 9.713, 6.476], [4.807, 1.236, 11.896], [4.292, 7.832, 11.918], [7.879, 4.768, 11.588], [6.643, 4.608, 9.288], [0.854, 7.152, 9.048], [9.017, 3.648, 11.356], [7.365, 2.613, 7.723], [5.191, 4.622, 11.521], [4.688, 10.034, 8.065], [3.264, 9.506, 10.281], [0.73, 6.609, 12.214], [0.6, 8.273, 10.199], [4.154, 10.418, 12.547], [10.065, 7.369, 8.045], [2.804, 2.816, 5.445], [7.881, 3.848, 8.64], [4.878, 1.059, 10.25], [7.894, 1.047, 12.278], [1.689, 9.894, 7.456], [1.978, 3.761, 7.722], [10.514, 4.132, 11.543], [6.418, 6.743, 10.658], [3.549, 8.567, 6.176], [7.71, 10.076, 8.112], [3.353, 9.16, 11.912], [1.09, 5.303, 11.374], [2.926, 2.761, 8.59], [8.186, 3.61, 5.426], [1.425, 3.113, 6.336], [5.865, 9.158, 10.235], [9.164, 9.264, 13.85], [8.378, 0.129, 13.454], [5.822, 8.024, 11.406], [8.788, 2.363, 12.262], [6.342, 1.411, 12.356], [0.606, 8.162, 11.844], [9.304, 6.249, 5.682], [7.235, 2.443, 6.1], [7.643, 9.903, 6.502], [7.726, 0.898, 5.81], [8.81, 3.156, 9.779], [2.54, 4.8, 11.838], [0.268, 4.088, 5.766], [0.856, 7.983, 5.867], [8.498, 5.316, 24.29], [9.943, 10.666, 18.743], [1.954, 3.563, 23.914], [1.072, 6.375, 18.969], [8.496, 1.817, 24.286], [0.482, 10.564, 22.529], [9.868, 8.814, 22.816], [1.978, 1.718, 19.768], [4.455, 9.081, 20.633], [0.48, 3.566, 22.527], [5.312, 8.703, 18.859], [2.254, 8.023, 17.387], [9.855, 5.433, 20.446], [3.205, 10.571, 22.331], [3.96, 10.313, 18.407], [1.954, 10.564, 23.916], [1.954, 7.063, 23.91], [7.205, 7.064, 23.918], [4.195, 5.594, 15.992], [3.12, 3.524, 20.161], [4.62, 8.816, 22.813], [3.056, 10.526, 20.266], [3.248, 8.816, 24.282], [8.467, 10.61, 20.148], [8.357, 6.978, 20.212], [6.513, 7.51, 19.871], [7.201, 3.564, 23.915], [9.283, 8.79, 20.676], [8.006, 3.459, 20.28], [2.828, 6.0, 17.441], [0.806, 1.815, 24.342], [9.209, 7.693, 18.361], [3.249, 5.314, 24.281], [9.868, 1.814, 22.815], [0.249, 2.059, 18.878], [6.057, 8.818, 24.343], [5.73, 3.563, 22.525], [3.79, 3.315, 15.39], [6.789, 10.143, 19.01], [3.606, 4.44, 18.484], [5.857, 1.584, 18.705], [3.207, 7.066, 22.327], [4.498, 6.903, 18.391], [5.733, 7.066, 22.528], [4.616, 1.814, 22.815], [0.807, 5.317, 24.34], [7.655, 5.986, 18.121], [8.456, 10.565, 22.332], [7.204, 10.564, 23.915], [9.866, 5.315, 22.815], [8.499, 8.814, 24.288], [5.685, 5.496, 19.282], [0.808, 8.812, 24.341], [0.598, 8.616, 18.418], [3.176, 9.753, 16.55], [7.474, 1.755, 17.461], [0.834, 3.398, 14.848], [9.627, 1.911, 20.662], [7.236, 5.27, 20.678], [8.455, 7.064, 22.332], [0.483, 7.064, 22.521], [6.056, 5.314, 24.34], [7.13, 1.688, 20.43], [1.128, 4.084, 19.697], [4.619, 5.314, 22.811], [6.054, 1.814, 24.341], [3.202, 3.56, 22.328], [3.247, 1.816, 24.291], [4.425, 5.065, 20.748], [8.452, 3.568, 22.331], [1.58, 9.304, 19.89], [5.735, 10.565, 22.522], [8.091, 8.258, 14.495], [8.186, 3.734, 16.28], [7.812, 5.459, 14.79], [0.807, 2.397, 17.022], [0.704, 4.716, 15.253], [4.673, 2.09, 17.219], [6.32, 3.587, 18.993], [5.977, 4.084, 15.409], [0.54, 5.341, 19.682], [1.061, 10.059, 16.776], [9.088, 5.783, 15.238], [8.642, 6.691, 17.551], [6.865, 8.082, 13.943], [0.37, 1.136, 15.062], [4.872, 8.332, 15.382], [9.276, 6.527, 16.359], [7.269, 4.426, 15.518], [0.729, 2.334, 15.681], [5.155, 8.85, 16.635], [1.41, 5.303, 16.207], [10.314, 9.388, 14.93], [4.643, 4.384, 15.618], [0.41, 10.417, 15.633], [5.795, 7.668, 14.606], [4.39, 1.848, 20.436], [8.157, 2.899, 17.373], [3.256, 1.018, 15.666], [9.018, 3.262, 18.449], [3.649, 8.665, 14.895], [3.915, 2.142, 16.099]]}, "run_times": ["melt and quench of 2 cells with the learned potential PET-MAD, 64 runs (174 atoms): 2,327 to 4,877 s each on 4 vCPUs (AMD EPYC, Intel Xeon).", "r²SCAN relaxation, 128 runs (174 atoms): 106 to 581 s each on 16 vCPUs (AMD EPYC, Intel Xeon).", "HSE06 single point, 4 runs (174 atoms): 406 to 969 s each on 16 vCPUs (AMD EPYC, Intel Xeon)."]}